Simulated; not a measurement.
{"formula": "K2CdCrCl6", "space_group": "P2_1/c", "property": "relaxed structure and formation energy", "method": {"name": "r²SCAN+U+rVV10 (U = 1 eV on Cr)", "program": "dft", "known_error": "On oxides and halides with a U in our tests, it missed measured formation enthalpies by 0.03 eV per atom and volumes by 2% on average. Its competing phases and elements may have used any of our builds. Put on one zero, their energies agreed within 0.13 meV per atom in nine of ten, but about one magnetic run in fifty ended in another state."}, "notes": ["A learned potential took the relaxation's first steps, and DFT finished it. No distortion of lower symmetry was looked for, except any that an order of spins or orbitals brings, so the crystal may be unstable against one.", "The hull is built from a list of measured and predicted phases of these elements, in the same method. Most of those were relaxed by a learned potential and then loosely by DFT, which in a few left the potential's cell as it was.", "The energies of the metals with a U, and of O₂, F₂ and Cl₂, each have a shift that is fitted to measured formation enthalpies.", "A label such as Cl1 counts that element's sites, in the structure's order.", "The formation energy is relative to bcc K, hcp Cd, Cr's fitted energy and Cl₂'s fitted energy.", "Our list of phases has no other structure of this formula, so none was compared.", "In our tests on five chlorides and bromides, the gap in r²SCAN with a U was up to 1.5 eV too narrow.", "r²SCAN+U+rVV10 can choose the wrong magnetic order, or give one to a crystal that really has none."], "caution": "Some of these results are doubtful; see the notes after them.", "values": {"formation_energy_eV_per_atom": -1.724, "energy_above_hull_meV_per_atom": 25, "band_gap_eV": 1.12, "gap_is_direct": false, "least_direct_gap_eV": 1.13, "density_g_per_cm3": 3.02, "volume_Å3_per_atom": 25.02, "magnetic_order": "ferromagnetic", "kind_of_order_is_decided_in_this_method": true, "net_moment_μB_per_formula_unit": 4.0, "dimensions_of_bonding": 3, "is_polar": false, "nearest_neighbours_Å": {"Cr–Cl": 2.41, "Cd–Cl": 2.5, "K–Cl": 3.1}, "neighbours": {"K": "8 Cl at 3.10 to 3.40 Å [1 more Cl at 3.87 Å]", "Cd": "6 Cl (2 at 2.50, 2 at 2.67 and 2 at 2.76 Å) [CdCl₆ octahedron, uneven bonds]", "Cr": "6 Cl (2 at 2.41, 2 at 2.44 and 2 at 2.72 Å) [CrCl₆ octahedron, uneven bonds]", "Cl1": "1 Cr at 2.44 Å, 1 Cd at 2.76 Å (Cr–Cl–Cd 150°) and 3 K (1 at 3.12, 1 at 3.27 and 1 at 3.36 Å)", "Cl2": "1 Cd at 2.50 Å, 1 Cr at 2.72 Å (Cd–Cl–Cr 149°) and 3 K (1 at 3.10, 1 at 3.28 and 1 at 3.40 Å)", "Cl3": "1 Cr at 2.41 Å, 1 Cd at 2.67 Å (Cr–Cl–Cd 154°) and 2 K at 3.10 and 3.14 Å"}, "shortest_distances_of_other_pairs_Å": {"K–Cd": 3.96, "K–Cr": 3.98}, "lowest_mixture_of_other_formulas": [{"formula": "KCdCl3", "space_group": "Pnma", "share_of_atoms": 0.5, "formation_energy_eV_per_atom": -1.751, "structure_is_from": "the Materials Project"}, {"formula": "KCrCl3", "space_group": "P2_1/c", "share_of_atoms": 0.5, "formation_energy_eV_per_atom": -1.746, "structure_is_from": "our own calculations"}], "energy_above_that_mixture_meV_per_atom": 25}, "structure": {"cell": {"a": 6.853, "b": 7.368, "c": 11.993, "beta": 124.27}, "sites": [["K", "4e", 0.2236, 0.0792, 0.7489], ["Cd", "2a", 0, 0, 0], ["Cr", "2d", 0.5, 0, 0.5], ["Cl", "4e", 0.1707, 0.1839, 0.4607], ["Cl", "4e", 0.257, 0.6878, 0.4587], ["Cl", "4e", 0.3449, 0.0063, 0.2628]], "relaxed_in": "r²SCAN+U+rVV10 (U = 1 eV on Cr)", "before_relaxation": {"source": "a calculated one from the Alexandria database", "space_group": "P2_1/c", "cell": {"a": 7.044, "b": 7.509, "c": 12.207, "beta": 124.38}, "sites": [["K", "4e", 0.2277, 0.0725, 0.7487], ["Cd", "2a", 0, 0, 0], ["Cr", "2d", 0.5, 0, 0.5], ["Cl", "4e", 0.1849, 0.1826, 0.4617], ["Cl", "4e", 0.248, 0.6908, 0.4604], ["Cl", "4e", 0.3472, 0.0072, 0.2673]]}}, "notes_on_the_results": {"notes": ["Through its 6 Cl, Cd shares corners with 6 Cr. Through its 6 Cl, Cr shares corners with 6 Cd. That count leaves out K.", "Occupations of the d shells' natural orbitals, out of 1 for each spin, with U = 1 eV on Cr: Cr, majority 0.99 × 3, 0.96, 0.27 and minority 0.16, 0.09, 0.05, 0.04 × 2.", "The electrons with a U may settle in several states, and this is the lowest that a search found in this cell.", "The band gap is indirect, from Γ to a point near k = (0.12, 0.12, −0.12). At their nearest, the two edges' k-points lie 0.16 Å⁻¹ apart. Both edges of the gap belong to the majority spin. The least direct gap within one spin lies at Γ. Here k is in the reciprocal axes of the conventional cell."]}, "run_times": {"relaxation_and_ground_state": ["The learned potential PET-OMat, first guess at the structure, which DFT may not use (20 atoms): 10 s on 4 vCPUs (Intel Xeon).", "r²SCAN+U+rVV10 single point, 19 runs (spin-polarised): from 5 s (20 atoms, 12 k-points, light settings) to 6.2 min (80 atoms, 32 k-points) on 16 vCPUs, summing to 16 min.", "r²SCAN+U+rVV10 single point, 3 runs (20 atoms, 12 k-points, spin-polarised, light settings): 15 to 27 s each on 4 vCPUs (Intel Xeon), summing to 58 s.", "r²SCAN+U+rVV10 search for the lowest filling of the orbitals, 2 runs (20 atoms, 6 k-points, spin-polarised, light settings): 18 to 20 s each on 4 vCPUs (AMD EPYC).", "r²SCAN+U+rVV10 relaxation (20 atoms, 24 k-points, spin-polarised, 6 steps): 34 s on 16 vCPUs (Intel Xeon).", "r²SCAN+U+rVV10 single point with band energies, 2 runs (20 atoms, 128 k-points, spin-polarised): 18 s (bands at 24 k-points) and 1.7 min (bands at 54 k-points) on 16 vCPUs.", "Together these used 5.0 vCPU-hours."]}}